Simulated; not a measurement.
{"formula": "Cr5Si3", "space_group": "I4/mcm", "property": "magnetic order and moments", "units": {"net spin moment": "μB per formula unit", "spin moment of Cr": "μB", "spin moment of Si": "μB"}, "notes": ["An atom's calculated moment is the spin within a sphere whose radius is about 0.4 of its shortest bond. That isn't what is measured: in an ionic crystal it leaves out part of the ion's spin, a tenth in one test. So no difference from a measured moment is worked out.", "The measured volume is a single paper's, mostly at room temperature, and other papers' can differ from it by 1 or 2%.", "A ground state's magnetic order is among collinear orders.", "A ground state's net spin moment is of the spins alone.", "A ground state's spin moment of Cr is of the spin within an atomic sphere.", "A ground state's spin moment of Si is of the spin within an atomic sphere.", "A hybrid's magnetic order is among a few collinear orders from r²SCAN's search.", "The starting structure is a measured one from the Crystallography Open Database, with 16 atoms in the primitive cell.", "Each ground state has the lowest of a few collinear magnetic orders, which needn't be the real crystal's.", "A method without structure_from relaxed the crystal itself. Its time sums all of its runs on this crystal, with any search of magnetic orders. A method with structure_from starts from that ground state, whose runs its time leaves out, and so does one with relaxed_again_from, which then relaxes the crystal by its own method. Runs on elements and free atoms, which many crystals share, are mostly left out too. Machines differ, so like runs' times can differ severalfold. K-points are counted before symmetry."], "calculated": {"the local density approximation": [{"method": "LDA", "program": "our DFT code", "values": {"magnetic order": "none", "net spin moment": 0.0, "spin moment of Cr": 0.0, "spin moment of Si": 0.0}, "volume_above_measured_percent": -8.5, "vCPU_hours": 0.85, "longest_run": "Our DFT code, LDA single point (32 atoms, 90 k-points, spin-polarised, light settings): 47 s on 4 vCPUs (AMD EPYC)"}], "GGAs": [{"method": "AM05", "program": "VASP 6.6.1", "values": {"magnetic order": "none", "net spin moment": 0.0, "spin moment of Cr": 0.0, "spin moment of Si": 0.0}, "volume_above_measured_percent": -6.5}, {"method": "BLYP", "program": "our DFT code", "values": {"magnetic order": "none", "net spin moment": 0.0, "spin moment of Cr": 0.0, "spin moment of Si": 0.0}, "volume_above_measured_percent": 0.4, "vCPU_hours": 2.2, "longest_run": "Our DFT code, BLYP single point (32 atoms, 80 k-points, spin-polarised, light settings): 3.2 min on 4 vCPUs (Intel Xeon)"}, {"method": "PBE", "program": "VASP 6.6.1", "values": {"magnetic order": "none", "net spin moment": 0.0, "spin moment of Cr": 0.0, "spin moment of Si": 0.0}, "volume_above_measured_percent": -3.3}, {"method": "PBE", "program": "our DFT code", "values": {"magnetic order": "none", "net spin moment": 0.0, "spin moment of Cr": 0.0, "spin moment of Si": 0.0}, "volume_above_measured_percent": -3.3, "vCPU_hours": 2.7, "longest_run": "Our DFT code, PBE single point (32 atoms, 80 k-points, spin-polarised, light settings): 2.9 min on 4 vCPUs (Intel Xeon)"}, {"method": "PBEsol", "program": "our DFT code", "values": {"magnetic order": "none", "net spin moment": 0.0, "spin moment of Cr": 0.0, "spin moment of Si": 0.0}, "volume_above_measured_percent": -6.2, "vCPU_hours": 1.5, "longest_run": "Our DFT code, PBEsol single point (32 atoms, 80 k-points, spin-polarised, light settings): 87 s on 4 vCPUs (Intel Xeon)"}, {"method": "PBEsol", "program": "VASP 6.6.1", "values": {"magnetic order": "none", "net spin moment": 0.0, "spin moment of Cr": 0.0, "spin moment of Si": 0.0}, "volume_above_measured_percent": -6.1}, {"method": "revPBE", "program": "our DFT code", "values": {"magnetic order": "none", "net spin moment": 0.0, "spin moment of Cr": 0.0, "spin moment of Si": 0.0}, "volume_above_measured_percent": -2.0, "vCPU_hours": 5.7, "longest_run": "Our DFT code, revPBE single point (16 atoms, 160 k-points, spin-polarised, light settings): 3.2 min on 4 vCPUs (Intel Xeon)"}, {"method": "RPBE", "program": "our DFT code", "qualified_as": {"magnetic order": "undecided", "net spin moment": "in its own antiferromagnetic order"}, "values": {"magnetic order": "antiferromagnetic", "net spin moment": 0.0, "spin moment of Cr": 0.24, "spin moment of Si": 0.0}, "volume_above_measured_percent": -1.5, "vCPU_hours": 1.5, "longest_run": "Our DFT code, RPBE single point (32 atoms, 80 k-points, spin-polarised, light settings): 66 s on 4 vCPUs (AMD EPYC)"}], "GGAs with dispersion forces": [{"method": "BEEF-vdW", "program": "VASP 6.6.1", "values": {"magnetic order": "none", "net spin moment": 0.0, "spin moment of Cr": 0.0, "spin moment of Si": 0.0}, "volume_above_measured_percent": -3.3}, {"method": "optB86b-vdW", "program": "VASP 6.6.1", "values": {"magnetic order": "none", "net spin moment": 0.0, "spin moment of Cr": 0.0, "spin moment of Si": 0.0}, "volume_above_measured_percent": -4.5}, {"method": "optB88-vdW", "program": "VASP 6.6.1", "values": {"magnetic order": "none", "net spin moment": 0.0, "spin moment of Cr": 0.0, "spin moment of Si": 0.0}, "volume_above_measured_percent": -3.2}, {"method": "PBE+D3", "program": "our DFT code", "values": {"magnetic order": "none", "net spin moment": 0.0, "spin moment of Cr": 0.0, "spin moment of Si": 0.0}, "volume_above_measured_percent": -6.3, "vCPU_hours": 2.1, "longest_run": "Our DFT code, PBE+D3 single point (32 atoms, 80 k-points, spin-polarised, light settings): 3.0 min on 4 vCPUs (Intel Xeon)"}, {"method": "rev-vdW-DF2", "program": "VASP 6.6.1", "values": {"magnetic order": "none", "net spin moment": 0.0, "spin moment of Cr": 0.0, "spin moment of Si": 0.0}, "volume_above_measured_percent": -4.4}, {"method": "revPBE+D3", "program": "our DFT code", "values": {"magnetic order": "none", "net spin moment": 0.0, "spin moment of Cr": 0.0, "spin moment of Si": 0.0}, "volume_above_measured_percent": -7.9, "vCPU_hours": 2.4, "longest_run": "Our DFT code, revPBE+D3 single point (32 atoms, 90 k-points, spin-polarised, light settings): 2.5 min on 4 vCPUs (Intel Xeon)"}, {"method": "rVV10", "program": "VASP 6.6.1", "values": {"magnetic order": "none", "net spin moment": 0.0, "spin moment of Cr": 0.0, "spin moment of Si": 0.0}, "volume_above_measured_percent": -2.5}, {"method": "vdW-DF-cx", "program": "VASP 6.6.1", "values": {"magnetic order": "none", "net spin moment": 0.0, "spin moment of Cr": 0.0, "spin moment of Si": 0.0}, "volume_above_measured_percent": -5.4}, {"method": "vdW-DF2", "program": "VASP 6.6.1", "values": {"magnetic order": "none", "net spin moment": 0.0, "spin moment of Cr": 0.0, "spin moment of Si": 0.0}, "volume_above_measured_percent": 1.4}, {"method": "vdW-DF3-opt2", "program": "VASP 6.6.1", "values": {"magnetic order": "none", "net spin moment": 0.0, "spin moment of Cr": 0.0, "spin moment of Si": 0.0}, "volume_above_measured_percent": -4.7}], "meta-GGAs": [{"method": "LAK", "program": "VASP 6.6.1", "qualified_as": {"magnetic order": "undecided", "net spin moment": "in its own antiferromagnetic order"}, "values": {"magnetic order": "antiferromagnetic", "net spin moment": 0.0, "spin moment of Cr": 2.62, "spin moment of Si": 0.03}, "volume_above_measured_percent": 5.7}, {"method": "MS2", "program": "VASP 6.6.1", "qualified_as": {"net spin moment": "in its own antiferromagnetic order"}, "notes": ["In our tests on magnetic metals, MS2's runs in VASP on one structure settled in states up to 0.17 eV per atom apart."], "values": {"magnetic order": "antiferromagnetic", "net spin moment": 0.0, "spin moment of Cr": 1.95, "spin moment of Si": 0.02}, "volume_above_measured_percent": -1.6}, {"method": "revTPSS", "program": "VASP 6.6.1", "qualified_as": {"magnetic order": "undecided", "net spin moment": "in its own antiferromagnetic order"}, "values": {"magnetic order": "antiferromagnetic", "net spin moment": 0.0, "spin moment of Cr": 0.3, "spin moment of Si": 0.0}, "volume_above_measured_percent": -5.9}, {"method": "r²SCAN", "program": "our DFT code", "qualified_as": {"net spin moment": "in its own antiferromagnetic order"}, "notes": ["In our tests r²SCAN made most magnetic metals' net moments too large, a few by over half. A weak moment can be several times too large, and even a large one may not be real."], "values": {"magnetic order": "antiferromagnetic", "net spin moment": 0.0, "spin moment of Cr": 2.33, "spin moment of Si": 0.01}, "volume_above_measured_percent": 0.1, "vCPU_hours": 68, "H100_GPU_hours": 0.25, "longest_run": "Our DFT code, r²SCAN single point, with its SCF unconverged (16 atoms, 160 k-points, spin-polarised, light settings): 27 min on 4 vCPUs (Intel Xeon 6975P-C)"}, {"method": "r²SCAN", "program": "VASP 6.6.1", "qualified_as": {"net spin moment": "in its own antiferromagnetic order"}, "notes": ["In our tests r²SCAN made most magnetic metals' net moments too large, a few by over half. A weak moment can be several times too large, and even a large one may not be real."], "values": {"magnetic order": "antiferromagnetic", "net spin moment": 0.0, "spin moment of Cr": 2.35, "spin moment of Si": 0.01}, "volume_above_measured_percent": 0.2}, {"method": "r²SCAN+D3", "program": "our DFT code", "qualified_as": {"net spin moment": "in its own antiferromagnetic order"}, "notes": ["In our tests, without D3, r²SCAN made most magnetic metals' net moments too large, a few by over half. A weak moment can be several times too large, and even a large one may not be real."], "values": {"magnetic order": "antiferromagnetic", "net spin moment": 0.0, "spin moment of Cr": 2.11, "spin moment of Si": 0.0}, "volume_above_measured_percent": -1.6, "vCPU_hours": 66, "longest_run": "Our DFT code, r²SCAN+D3 single point (32 atoms, 96 k-points, spin-polarised, light settings): 16 min on 16 vCPUs (Intel Xeon)"}, {"method": "r²SCAN+D4", "program": "our DFT code", "qualified_as": {"net spin moment": "in its own antiferromagnetic order"}, "notes": ["In our tests, without D4, r²SCAN made most magnetic metals' net moments too large, a few by over half. A weak moment can be several times too large, and even a large one may not be real."], "values": {"magnetic order": "antiferromagnetic", "net spin moment": 0.0, "spin moment of Cr": 2.26, "spin moment of Si": 0.01}, "volume_above_measured_percent": -1.3, "vCPU_hours": 61, "longest_run": "Our DFT code, r²SCAN+D4 single point, with its SCF unconverged (16 atoms, 160 k-points, spin-polarised, light settings): 14 min on 4 vCPUs (Intel Xeon)"}, {"method": "r²SCAN+rVV10", "program": "our DFT code", "qualified_as": {"net spin moment": "in its own antiferromagnetic order"}, "notes": ["In our tests, without rVV10, r²SCAN made most magnetic metals' net moments too large, a few by over half. A weak moment can be several times too large, and even a large one may not be real."], "values": {"magnetic order": "antiferromagnetic", "net spin moment": 0.0, "spin moment of Cr": 2.27, "spin moment of Si": 0.01}, "volume_above_measured_percent": -0.9, "vCPU_hours": 45, "longest_run": "Our DFT code, r²SCAN+rVV10 single point (16 atoms, 160 k-points, spin-polarised, light settings): 9.4 min on 16 vCPUs (Intel Xeon)"}, {"method": "r²SCAN-L", "program": "VASP 6.6.1", "qualified_as": {"net spin moment": "in its own antiferromagnetic order"}, "values": {"magnetic order": "antiferromagnetic", "net spin moment": 0.0, "spin moment of Cr": 0.9, "spin moment of Si": 0.0}, "volume_above_measured_percent": -3.1}, {"method": "SCAN", "program": "VASP 6.6.1", "qualified_as": {"magnetic order": "undecided", "net spin moment": "in its own antiferromagnetic order"}, "values": {"magnetic order": "antiferromagnetic", "net spin moment": 0.0, "spin moment of Cr": 2.21, "spin moment of Si": 0.0}, "volume_above_measured_percent": -0.3}], "hybrid functionals": [{"method": "B3LYP", "program": "our DFT code", "qualified_as": {"magnetic order": "its energy against the other sort of order wasn't established"}, "values": {"magnetic order": "ferrimagnetic", "net spin moment": 0.43, "spin moment of Cr": 3.19, "spin moment of Si": 0.03}, "volume_above_measured_percent": 14.2, "vCPU_hours": 117, "H100_GPU_hours": 0.25, "longest_run": "Our DFT code, B3LYP relaxation (16 atoms, 81 k-points, spin-polarised, 16 steps): 85 min on 16 vCPUs (AMD EPYC)", "notes_on_the_results": {"notes": ["Its relaxed structure has space group C2/m."]}}, {"method": "HSE06", "program": "our DFT code", "qualified_as": {"net spin moment": "in its own antiferromagnetic order"}, "notes": ["In a magnetic alloy or element, HSE06 has several states of the d orbitals, and one of lower symmetry may lie below this one. In our tests in HSE06 one did in four of eight such metals, by 0.04 to 0.21 eV per atom. Opposed spins can themselves lower the symmetry and reach such a state, so the difference between the two orders may be off by as much."], "values": {"magnetic order": "antiferromagnetic", "net spin moment": 0.0, "spin moment of Cr": 3.22, "spin moment of Si": 0.0}, "volume_above_measured_percent": 11.3, "vCPU_hours": 117, "H100_GPU_hours": 0.25, "longest_run": "Our DFT code, HSE06 relaxation (16 atoms, 81 k-points, spin-polarised, 13 steps): 2.3 h on 16 vCPUs (Intel Xeon)"}, {"method": "HSE06+D3", "program": "our DFT code", "notes": ["In a magnetic alloy or element, HSE06+D3 has several states of the d orbitals, and one of lower symmetry may lie below this one. In our tests in HSE06 one did in four of eight such metals, by 0.04 to 0.21 eV per atom. Opposed spins can themselves lower the symmetry and reach such a state, so the difference between the two orders may be off by as much."], "values": {"magnetic order": "ferrimagnetic", "net spin moment": 0.43, "spin moment of Cr": 3.09, "spin moment of Si": 0.02}, "volume_above_measured_percent": 4.8, "vCPU_hours": 144, "longest_run": "Our DFT code, HSE06+D3 relaxation (16 atoms, 81 k-points, spin-polarised, 27 steps): 5.0 h on 16 vCPUs (Intel Xeon)", "notes_on_the_results": {"notes": ["Its relaxed structure has space group Fmmm, to within 0.1 Å."]}}, {"method": "HSEsol", "program": "our DFT code", "qualified_as": {"magnetic order": "its energy against the other sort of order wasn't established"}, "values": {"magnetic order": "ferrimagnetic", "net spin moment": 0.37, "spin moment of Cr": 3.1, "spin moment of Si": 0.02}, "volume_above_measured_percent": 7.0, "vCPU_hours": 108, "H100_GPU_hours": 0.25, "longest_run": "Our DFT code, HSEsol relaxation (16 atoms, 81 k-points, spin-polarised, 23 steps): 88 min on 16 vCPUs (AMD EPYC)", "notes_on_the_results": {"notes": ["Its relaxed structure has space group C2/m."]}}, {"method": "PBE0", "program": "our DFT code", "qualified_as": {"magnetic order": "its energy against the other sort of order wasn't established", "net spin moment": "in its own antiferromagnetic order"}, "values": {"magnetic order": "antiferromagnetic", "net spin moment": 0.0, "spin moment of Cr": 3.2, "spin moment of Si": 0.02}, "volume_above_measured_percent": 11.0, "vCPU_hours": 99, "H100_GPU_hours": 0.25, "longest_run": "Our DFT code, PBE0 relaxation (16 atoms, 81 k-points, spin-polarised, 10 steps): 67 min on 16 vCPUs (AMD EPYC)"}, {"method": "r²SCAN0", "program": "our DFT code", "qualified_as": {"magnetic order": "its energy against the other sort of order wasn't established"}, "values": {"magnetic order": "ferrimagnetic", "net spin moment": 10.33, "spin moment of Cr": 3.67, "spin moment of Si": 0.33}, "volume_above_measured_percent": 23.1, "vCPU_hours": 125, "H100_GPU_hours": 0.25, "longest_run": "Our DFT code, r²SCAN0 relaxation (16 atoms, 81 k-points, spin-polarised, 10 steps): 65 min on 16 vCPUs (AMD EPYC)"}, {"method": "r²SCANh", "program": "our DFT code", "qualified_as": {"net spin moment": "in its own antiferromagnetic order"}, "notes": ["In a magnetic alloy or element, r²SCANh has several states of the d orbitals, and one of lower symmetry may lie below this one. In our tests in HSE06 one did in four of eight such metals, by 0.04 to 0.21 eV per atom. Opposed spins can themselves lower the symmetry and reach such a state, so the difference between the two orders may be off by as much."], "values": {"magnetic order": "antiferromagnetic", "net spin moment": 0.0, "spin moment of Cr": 2.98, "spin moment of Si": 0.02}, "volume_above_measured_percent": 5.6, "vCPU_hours": 89, "H100_GPU_hours": 0.25, "longest_run": "Our DFT code, r²SCANh relaxation (16 atoms, 81 k-points, spin-polarised, 10 steps): 41 min on 16 vCPUs (AMD EPYC)"}]}, "without_a_value": [{"methods": ["r²SCAN in ABINIT"], "why": "It gave no result. It was stopped before it finished."}, {"methods": ["PBE+U in our DFT code"], "why": "Our set-up doesn't run it: PBE+U's Hubbard U and elements' energies were fitted to oxides, and don't hold in an alloy."}, {"methods": ["OFR2 in VASP"], "why": "It gave no result. The electrons settled in another state when the bands were calculated."}]}